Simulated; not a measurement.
{"formula": "Ca2Ge", "space_group": "Fm-3m", "property": "point defect", "of": {"defect": "N on Ge's site"}, "method": {"name": "HSE06 supercell at one k-point, with the atoms held where r²SCAN left them after a search in PBEsol, and corrected for its size", "program": "VASP 6.6.1, with our DFT code for the band gap and the permittivities, and pydefect 0.10.1 for the correction"}, "notes": ["Charges from +1 to −1 were calculated, in a supercell of 48 atoms whose images lie 12.4 Å apart. There, at one mean-value k-point, away from Γ, VASP relaxed ten defect structures with PBEsol, and then, with r²SCAN, the best at each charge that the defect held. A relaxation stops, often at its first step in the second functional, once it is predicted to gain under 4 meV more in the first or 8 meV in the second, and that gain is counted. One that runs out of steps may have up to 50 meV left. The size correction (after Kumagai and Oba) uses a static permittivity of 15.9.", "Only the nearest neighbours are listed, so longer bonds may be left out.", "A shallow level's depth isn't the hybrid's own, since the model takes its mass and permittivity from the study in r²SCAN."], "caution": "Some of these results are doubtful; see the notes after them.", "values": {"host_band_gap_eV": 1.03, "stable_charges": [1, 0], "transition_levels": [{"charges": "+1/0", "above_valence_band_eV": 1.01, "below_conduction_band_eV": 0.02, "kind": "shallow donor"}]}, "structure": {"cell": {"a": 7.172}, "sites": [["Ca", "8c", 0.25, 0.25, 0.25], ["Ge", "4a", 0, 0, 0]], "relaxed_in": "r²SCAN", "starting_structure": "a calculated one from the Materials Project"}, "ground_state": {"method": "r²SCAN", "program": "our DFT code", "energy_above_hull_meV_per_atom": 0, "magnetic_order": "none"}, "notes_on_the_results": {"notes": ["VASP then ran HSE06 on two of the defect's structures and on the perfect cell, with the atoms held. Those are the states that were stable in r²SCAN or might become so, and the hybrid hasn't tested any other charge. The valence-band top is the perfect cell's highest level, moved by r²SCAN's step from its k-point to the true top, and the gap of 1.0 eV is HSE06's by our DFT code.", "As the Fermi level rises through the gap, the defect's charge goes from +1 to 0. (+1/0) is shallow: no deeper state of its electron was found, and a hydrogen-like model with a calculated band mass of 0.45 free-electron masses binds it by roughly 0.024 eV. No negative state was found to be stable in the gap.", "Counting from the valence-band top, the study from r²SCAN's energies, in the same gap, has (+1/0) shallow, about 0.024 eV from the conduction-band bottom by a hydrogen-like model.", "At a charge of +1, it has 4 Ca at 2.41 Å, where Ge had 8 Ca at 3.11 Å (of which 4 Ca are now 3.99 to 4.02 Å away), and lies 1.1 Å off the site.", "In HSE06 some of the charge is in a band at a charge of 0, so that state is left out.", "At a charge of −1 the extra electrons spread widely from each of the search's usual starting structures that settled in PBEsol, whose conduction band lies too low. So three distorted starting structures were relaxed again at a k-point where that band lies 0.34 eV higher. None gave a settled structure with those electrons localised in the gap. A DX centre isn't ruled out.", "These further numbers aren't settled. A state at a charge of 0 isn't counted, since some of the charge is in a band. If it is counted, then by HSE06's own states, at +1 and 0, (+1/0) lies 0.02 eV inside the conduction band. The energy of so spread an electron depends on the cell. At its one k-point, the perfect crystal's lowest empty level lies 0.32 eV above the conduction-band bottom, and the electron gains up to 0.09 eV by exchange with itself.", "The remaining notes are on the crystal's structure and ground state.", "At its size, the gap in r²SCAN is typically 20 to 40% too narrow, by our tests, and can be under half the real one."], "on_the_method": {"known_error": "Twenty donors' levels were 0.13 eV from measured ones on average, but the eight deeper than 0.1 eV were 0.3 off and the worst 1.2."}}, "run_times": {"this_property": ["Our DFT code, r²SCAN single point (3 atoms, 5×5×5 k-mesh): 4 s on 4 vCPUs (Intel Xeon).", "Our DFT code, HSE06 single point with band energies (3 atoms, 6×6×6 k-mesh, bands at 2 k-points): 12 s on 16 vCPUs (Intel Xeon).", "Our DFT code, r²SCAN single point with band energies (3 atoms, 6×6×6 k-mesh, bands at 4 k-points): 5 s on 4 vCPUs (Intel Xeon).", "Our DFT code, r²SCAN DFPT Γ-point phonons, permittivity and Born charges with their ground state (3 atoms, 6×6×6 k-mesh, further k-points of its own for the field's response): 25 s on 4 vCPUs (Intel Xeon).", "pydefect, finite-size charge corrections, 9 runs: 1 to 2 s each on 4 vCPUs, summing to 17 s.", "Its runs, timed or not, include those on the perfect crystal, and the semilocal search for the defect's structures."]}}